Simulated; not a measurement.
{"material": "amorphous Y₀.₉Sc₀.₁O₁.₅ on 4H-SiC", "family": "amorphous insulators on GaN and silicon carbide", "design": {"channel": "4H-SiC", "host": "Y", "guest": "Sc", "share": 0.1, "nitrogen": 0}, "what": "one periodic stack of amorphous Y₀.₉Sc₀.₁O₁.₅ and 4H-SiC(0001), with two interfaces", "formula": "Sc4Y34C120H24O69Si120", "method": "Quenched from the melt with the learned potential PET-MAD, and partly relaxed in r²SCAN with the channel's inner planes held. The barriers use this stack's line-up, HSE06 edges for the channel, and dielectric-dependent PBE0 edges for the vibrating glass. The channel is two mirrored halves, whose backs are capped with hydrogen and face each other across a gap.", "check_against_measurements": {"summary": "Barriers for holes were compared with 18 photoemission values from three groups, mostly of simple oxides on GaN. A change of insulator within one group's values was 0.63 eV off, against 1.03 eV for predicting no change, but among the metal oxides alone it was hardly better than predicting no change. Barriers for electrons failed the same check (1.6 eV off, no better than no change), and oxynitrides, the interface's own dipole and the other properties are unchecked.", "properties": {"barrier for holes": {"bar": "missed, with an error in a change of 0.63 eV, where 0.5 was allowed and predicting no change gives 1.03", "least_change_taken_as_resolved": "0.65 eV"}}, "failed": {"barrier for electrons": "an error in a change of 1.63 eV, against a bar of 0.50 and 1.60 for predicting no change"}}, "known_limit": "Against 12 measured cases on GaN and SiC, ten of this method's conduction edges were within about 0.8 eV, as often high as low. MgO's was about 3 eV too low, and that of an oxide of Al and Ti 1.5 eV too high. So a change in the barrier for electrons between insulators was no better than predicting none.", "caveats": ["By our own rule, a cell is partly crystallised if its cations' strongest Bragg peak is over half a perfect crystal's. Glassy ones have 0.15 to 0.4 of it, and some lie between.", "The hybrid's gaps of these glasses can miss those of real films by about 2 eV either way. Silica's is 9.9 eV against a measured 8.9 (Afanas'ev and Stesmans, 2000), and MgO's barriers on GaN are 2.3 eV for holes and 0.1 for electrons, against a measured 1.2 and 2.8 (Supardan and colleagues, 2019)."], "quench_ps": 13.8, "partly_crystallised": false, "strongest_bragg_peak_of_the_cations": 0.274, "barriers_ev": {"electrons": 0.344, "holes": 2.17}, "r2scan_gap_at_one_k_point_ev": 1.937, "largest_force_left_ev_angstrom": 0.357, "structure_from_learned_potential": {"lattice_angstrom": [[9.228, 5.328, 0.0], [-9.228, 5.328, 0.0], [0.0, 0.0, 45.609]], "sites_fractional": [["Si", 0.9959, 0.4996, 0.6006], ["Si", 0.1676, 0.8344, 0.6016], ["Si", 0.9994, 0.0017, 0.6016], ["Si", 0.1618, 0.3309, 0.6007], ["Si", 0.3292, 0.6644, 0.6018], ["Si", 0.3275, 0.1682, 0.6013], ["Si", 0.4961, 0.5008, 0.6007], ["Si", 0.6664, 0.8347, 0.6022], ["Si", 0.4972, 0.0007, 0.6028], ["Si", 0.66, 0.3357, 0.6013], ["Si", 0.8319, 0.6691, 0.5993], ["Si", 0.8311, 0.1707, 0.6015], ["C", 0.1645, 0.6668, 0.5877], ["C", 0.3323, 0.0017, 0.588], ["C", 0.1627, 0.1655, 0.5865], ["C", 0.3299, 0.5, 0.5872], ["C", 0.4981, 0.8334, 0.5886], ["C", 0.495, 0.334, 0.5871], ["C", 0.6637, 0.6682, 0.5871], ["C", 0.8318, 0.0021, 0.5882], ["C", 0.6629, 0.168, 0.5882], ["C", 0.8296, 0.5, 0.5869], ["C", 0.0013, 0.8358, 0.5872], ["C", 0.9967, 0.3341, 0.5869], ["Si", 0.1664, 0.6668, 0.5459], ["Si", 0.3332, 0.0003, 0.5462], ["Si", 0.1659, 0.1661, 0.5456], ["Si", 0.3328, 0.5001, 0.5458], ["Si", 0.4997, 0.8334, 0.5464], ["Si", 0.499, 0.3333, 0.5458], ["Si", 0.6658, 0.6671, 0.5457], ["Si", 0.8331, 0.0004, 0.5462], ["Si", 0.6657, 0.1667, 0.5462], ["Si", 0.8326, 0.4996, 0.5456], ["Si", 0.0008, 0.8343, 0.5458], ["Si", 0.9993, 0.3333, 0.5457], ["C", 0.1667, 0.5, 0.532], ["C", 0.3333, 0.8333, 0.532], ["C", 0.1667, 1.0, 0.532], ["C", 0.3333, 0.3333, 0.532], ["C", 0.5, 0.6667, 0.532], ["C", 0.5, 0.1667, 0.532], ["C", 0.6667, 0.5, 0.532], ["C", 0.8333, 0.8333, 0.532], ["C", 0.6667, 1.0, 0.532], ["C", 0.8333, 0.3333, 0.532], ["C", 0.0, 0.6667, 0.532], ["C", 0.0, 0.1667, 0.532], ["Si", 0.1667, 0.5, 0.4904], ["Si", 0.3333, 0.8333, 0.4904], ["Si", 0.1667, 1.0, 0.4904], ["Si", 0.3333, 0.3333, 0.4904], ["Si", 0.5, 0.6667, 0.4904], ["Si", 0.5, 0.1667, 0.4904], ["Si", 0.6667, 0.5, 0.4904], ["Si", 0.8333, 0.8333, 0.4904], ["Si", 0.6667, 1.0, 0.4904], ["Si", 0.8333, 0.3333, 0.4904], ["Si", 0.0, 0.6667, 0.4904], ["Si", 0.0, 0.1667, 0.4904], ["C", 0.1667, 0.6667, 0.4766], ["C", 0.3333, 0.0, 0.4766], ["C", 0.1667, 0.1667, 0.4766], ["C", 0.3333, 0.5, 0.4766], ["C", 0.5, 0.8333, 0.4766], ["C", 0.5, 0.3333, 0.4766], ["C", 0.6667, 0.6667, 0.4766], ["C", 0.8333, 0.0, 0.4766], ["C", 0.6667, 0.1667, 0.4766], ["C", 0.8333, 0.5, 0.4766], ["C", 0.0, 0.8333, 0.4766], ["C", 0.0, 0.3333, 0.4766], ["Si", 0.1667, 0.6667, 0.4352], ["Si", 0.3333, 0.0, 0.4352], ["Si", 0.1667, 0.1667, 0.4352], ["Si", 0.3333, 0.5, 0.4352], ["Si", 0.5, 0.8333, 0.4352], ["Si", 0.5, 0.3333, 0.4352], ["Si", 0.6667, 0.6667, 0.4352], ["Si", 0.8333, 0.0, 0.4352], ["Si", 0.6667, 0.1667, 0.4352], ["Si", 0.8333, 0.5, 0.4352], ["Si", 0.0, 0.8333, 0.4352], ["Si", 0.0, 0.3333, 0.4352], ["C", 1.0, 0.5, 0.4216], ["C", 0.1667, 0.8333, 0.4216], ["C", 0.0, 0.0, 0.4216], ["C", 0.1667, 0.3333, 0.4216], ["C", 0.3333, 0.6667, 0.4216], ["C", 0.3333, 0.1667, 0.4216], ["C", 0.5, 0.5, 0.4216], ["C", 0.6667, 0.8333, 0.4216], ["C", 0.5, 1.0, 0.4216], ["C", 0.6667, 0.3333, 0.4216], ["C", 0.8333, 0.6667, 0.4216], ["C", 0.8333, 0.1667, 0.4216], ["Si", 1.0, 0.5, 0.38], ["Si", 0.1667, 0.8333, 0.38], ["Si", 0.0, 0.0, 0.38], ["Si", 0.1667, 0.3333, 0.38], ["Si", 0.3333, 0.6667, 0.38], ["Si", 0.3333, 0.1667, 0.38], ["Si", 0.5, 0.5, 0.38], ["Si", 0.6667, 0.8333, 0.38], ["Si", 0.5, 1.0, 0.38], ["Si", 0.6667, 0.3333, 0.38], ["Si", 0.8333, 0.6667, 0.38], ["Si", 0.8333, 0.1667, 0.38], ["C", 0.1667, 0.6667, 0.3662], ["C", 0.3333, 0.0, 0.3662], ["C", 0.1667, 0.1667, 0.3662], ["C", 0.3333, 0.5, 0.3662], ["C", 0.5, 0.8333, 0.3662], ["C", 0.5, 0.3333, 0.3662], ["C", 0.6667, 0.6667, 0.3662], ["C", 0.8333, 0.0, 0.3662], ["C", 0.6667, 0.1667, 0.3662], ["C", 0.8333, 0.5, 0.3662], ["C", 0.0, 0.8333, 0.3662], ["C", 0.0, 0.3333, 0.3662], ["H", 0.1667, 0.6667, 0.3427], ["H", 0.3333, 0.0, 0.3427], ["H", 0.1667, 0.1667, 0.3427], ["H", 0.3333, 0.5, 0.3427], ["H", 0.5, 0.8333, 0.3427], ["H", 0.5, 0.3333, 0.3427], ["H", 0.6667, 0.6667, 0.3427], ["H", 0.8333, 0.0, 0.3427], ["H", 0.6667, 0.1667, 0.3427], ["H", 0.8333, 0.5, 0.3427], ["H", 0.0, 0.8333, 0.3427], ["H", 0.0, 0.3333, 0.3427], ["Si", 0.0096, 0.5081, 0.0008], ["Si", 0.1721, 0.8336, 0.9991], ["Si", 0.0085, 0.0064, 0.9992], ["Si", 0.1744, 0.3389, 0.9997], ["Si", 0.3433, 0.6711, 0.9998], ["Si", 0.3402, 0.1716, 0.9988], ["Si", 0.5057, 0.5049, 0.9992], ["Si", 0.6698, 0.8359, 0.9983], ["Si", 0.5042, 0.0035, 0.9983], ["Si", 0.6746, 0.3432, 0.9985], ["Si", 0.8375, 0.6719, 0.9995], ["Si", 0.8378, 0.1709, 0.0083], ["C", 0.1752, 0.6712, 0.0143], ["C", 0.3378, 0.0028, 0.0126], ["C", 0.173, 0.1709, 0.0134], ["C", 0.3387, 0.5036, 0.014], ["C", 0.5073, 0.8398, 0.0133], ["C", 0.5059, 0.3367, 0.0133], ["C", 0.6717, 0.6724, 0.0135], ["C", 0.8381, 0.0026, 0.0133], ["C", 0.67, 0.1719, 0.0128], ["C", 0.8399, 0.5056, 0.0136], ["C", 0.006, 0.838, 0.0129], ["C", 0.0052, 0.3378, 0.0142], ["Si", 0.1683, 0.668, 0.0553], ["Si", 0.3337, 0.0, 0.0545], ["Si", 0.1685, 0.1673, 0.0549], ["Si", 0.3346, 0.5006, 0.055], ["Si", 0.5009, 0.834, 0.0547], ["Si", 0.5009, 0.3341, 0.0547], ["Si", 0.667, 0.6674, 0.0548], ["Si", 0.8338, 0.9992, 0.0557], ["Si", 0.666, 0.1675, 0.0556], ["Si", 0.834, 0.5014, 0.0549], ["Si", 0.0014, 0.8341, 0.0547], ["Si", 0.0015, 0.3348, 0.0562], ["C", 0.1667, 0.5, 0.0689], ["C", 0.3333, 0.8333, 0.0689], ["C", 0.1667, 1.0, 0.0689], ["C", 0.3333, 0.3333, 0.0689], ["C", 0.5, 0.6667, 0.0689], ["C", 0.5, 0.1667, 0.0689], ["C", 0.6667, 0.5, 0.0689], ["C", 0.8333, 0.8333, 0.0689], ["C", 0.6667, 1.0, 0.0689], ["C", 0.8333, 0.3333, 0.0689], ["C", 0.0, 0.6667, 0.0689], ["C", 0.0, 0.1667, 0.0689], ["Si", 0.1667, 0.5, 0.1104], ["Si", 0.3333, 0.8333, 0.1104], ["Si", 0.1667, 1.0, 0.1104], ["Si", 0.3333, 0.3333, 0.1104], ["Si", 0.5, 0.6667, 0.1104], ["Si", 0.5, 0.1667, 0.1104], ["Si", 0.6667, 0.5, 0.1104], ["Si", 0.8333, 0.8333, 0.1104], ["Si", 0.6667, 1.0, 0.1104], ["Si", 0.8333, 0.3333, 0.1104], ["Si", 0.0, 0.6667, 0.1104], ["Si", 0.0, 0.1667, 0.1104], ["C", 0.1667, 0.6667, 0.1242], ["C", 0.3333, 0.0, 0.1242], ["C", 0.1667, 0.1667, 0.1242], ["C", 0.3333, 0.5, 0.1242], ["C", 0.5, 0.8333, 0.1242], ["C", 0.5, 0.3333, 0.1242], ["C", 0.6667, 0.6667, 0.1242], ["C", 0.8333, 0.0, 0.1242], ["C", 0.6667, 0.1667, 0.1242], ["C", 0.8333, 0.5, 0.1242], ["C", 0.0, 0.8333, 0.1242], ["C", 0.0, 0.3333, 0.1242], ["Si", 0.1667, 0.6667, 0.1656], ["Si", 0.3333, 0.0, 0.1656], ["Si", 0.1667, 0.1667, 0.1656], ["Si", 0.3333, 0.5, 0.1656], ["Si", 0.5, 0.8333, 0.1656], ["Si", 0.5, 0.3333, 0.1656], ["Si", 0.6667, 0.6667, 0.1656], ["Si", 0.8333, 0.0, 0.1656], ["Si", 0.6667, 0.1667, 0.1656], ["Si", 0.8333, 0.5, 0.1656], ["Si", 0.0, 0.8333, 0.1656], ["Si", 0.0, 0.3333, 0.1656], ["C", 1.0, 0.5, 0.1793], ["C", 0.1667, 0.8333, 0.1793], ["C", 0.0, 0.0, 0.1793], ["C", 0.1667, 0.3333, 0.1793], ["C", 0.3333, 0.6667, 0.1793], ["C", 0.3333, 0.1667, 0.1793], ["C", 0.5, 0.5, 0.1793], ["C", 0.6667, 0.8333, 0.1793], ["C", 0.5, 1.0, 0.1793], ["C", 0.6667, 0.3333, 0.1793], ["C", 0.8333, 0.6667, 0.1793], ["C", 0.8333, 0.1667, 0.1793], ["Si", 1.0, 0.5, 0.2208], ["Si", 0.1667, 0.8333, 0.2208], ["Si", 0.0, 0.0, 0.2208], ["Si", 0.1667, 0.3333, 0.2208], ["Si", 0.3333, 0.6667, 0.2208], ["Si", 0.3333, 0.1667, 0.2208], ["Si", 0.5, 0.5, 0.2208], ["Si", 0.6667, 0.8333, 0.2208], ["Si", 0.5, 1.0, 0.2208], ["Si", 0.6667, 0.3333, 0.2208], ["Si", 0.8333, 0.6667, 0.2208], ["Si", 0.8333, 0.1667, 0.2208], ["C", 0.1667, 0.6667, 0.2346], ["C", 0.3333, 0.0, 0.2346], ["C", 0.1667, 0.1667, 0.2346], ["C", 0.3333, 0.5, 0.2346], ["C", 0.5, 0.8333, 0.2346], ["C", 0.5, 0.3333, 0.2346], ["C", 0.6667, 0.6667, 0.2346], ["C", 0.8333, 0.0, 0.2346], ["C", 0.6667, 0.1667, 0.2346], ["C", 0.8333, 0.5, 0.2346], ["C", 0.0, 0.8333, 0.2346], ["C", 0.0, 0.3333, 0.2346], ["H", 0.1667, 0.6667, 0.2581], ["H", 0.3333, 0.0, 0.2581], ["H", 0.1667, 0.1667, 0.2581], ["H", 0.3333, 0.5, 0.2581], ["H", 0.5, 0.8333, 0.2581], ["H", 0.5, 0.3333, 0.2581], ["H", 0.6667, 0.6667, 0.2581], ["H", 0.8333, 0.0, 0.2581], ["H", 0.6667, 0.1667, 0.2581], ["H", 0.8333, 0.5, 0.2581], ["H", 0.0, 0.8333, 0.2581], ["H", 0.0, 0.3333, 0.2581], ["O", 0.8302, 0.0393, 0.9155], ["O", 0.157, 0.4345, 0.6869], ["Y", 0.4968, 0.814, 0.669], ["O", 0.1259, 0.0585, 0.9083], ["Y", 0.8227, 0.292, 0.8041], ["O", 0.1599, 0.5939, 0.8255], ["Y", 0.4981, 0.3895, 0.8091], ["O", 0.0858, 0.5844, 0.7296], ["O", 0.1518, 0.9672, 0.7025], ["O", 0.568, 0.4486, 0.8554], ["O", 0.6743, 0.7183, 0.8934], ["Y", 0.7993, 0.6319, 0.8703], ["O", 0.4379, 0.2726, 0.6919], ["O", 0.3306, 0.9784, 0.8414], ["Y", 0.1099, 0.2045, 0.8013], ["Y", 0.1148, 0.5992, 0.7805], ["O", 0.8322, 0.6784, 0.6347], ["Y", 0.2727, 0.9994, 0.9283], ["O", 0.671, 0.8372, 0.6387], ["Y", 0.6719, 0.6057, 0.6688], ["O", 0.4955, 0.6197, 0.6935], ["O", 0.0718, 0.5469, 0.9083], ["Y", 0.1188, 0.9135, 0.8183], ["O", 0.4461, 0.0599, 0.74], ["O", 0.9498, 0.1269, 0.714], ["O", 0.3195, 0.1711, 0.6371], ["Y", 0.3659, 0.0585, 0.6699], ["O", 0.6523, 0.0072, 0.6928], ["O", 0.0718, 0.2718, 0.8827], ["Y", 0.5879, 0.9331, 0.9283], ["O", 0.3228, 0.6605, 0.6381], ["Sc", 0.4822, 0.5631, 0.8786], ["Y", 0.1059, 0.481, 0.8671], ["Y", 0.3872, 0.6368, 0.8163], ["O", 0.7898, 0.3005, 0.7154], ["O", 0.4236, 0.1739, 0.8984], ["Y", 0.3154, 0.3748, 0.6686], ["O", 0.0335, 0.3486, 0.7789], ["Y", 0.8534, 0.8421, 0.9308], ["Y", 0.8513, 0.1181, 0.8681], ["O", 0.5979, 0.6446, 0.8054], ["Y", 0.6147, 0.2556, 0.8684], ["O", 0.8689, 0.1169, 0.8202], ["O", 0.3244, 0.1817, 0.7875], ["Sc", 0.2139, 0.6747, 0.9382], ["O", 0.0037, 0.0113, 0.9636], ["O", 0.9594, 0.7466, 0.7458], ["Y", 0.8547, 0.0374, 0.6695], ["Y", 0.1483, 0.6133, 0.6712], ["Y", 0.4885, 0.6074, 0.7425], ["O", 0.598, 0.2475, 0.8176], ["O", 0.3621, 0.4046, 0.9041], ["Y", 0.8073, 0.3437, 0.665], ["O", 0.5105, 0.5055, 0.9644], ["O", 0.8249, 0.8287, 0.6894], ["O", 0.4954, 0.503, 0.6368], ["Y", 0.7196, 0.9258, 0.7949], ["O", 0.8677, 0.5007, 0.7819], ["O", 0.9668, 0.9648, 0.7841], ["Y", 0.851, 0.5187, 0.7314], ["O", 0.7086, 0.8034, 0.7539], ["O", 0.9951, 0.9961, 0.6379], ["O", 0.8401, 0.6759, 0.9638], ["O", 0.0286, 0.5177, 0.9655], ["Y", 0.4487, 0.0306, 0.7948], ["O", 0.8312, 0.1808, 0.6378], ["Y", 0.5086, 0.358, 0.9333], ["O", 0.1585, 0.3208, 0.6355], ["O", 0.1762, 0.823, 0.9628], ["O", 0.8695, 0.5733, 0.6847], ["Y", 0.0034, 0.8294, 0.6654], ["Sc", 0.6522, 0.1018, 0.7296], ["O", 0.5149, 0.0158, 0.9626], ["O", 0.223, 0.8494, 0.7817], ["O", 0.6788, 0.09, 0.7741], ["Y", 0.8065, 0.6784, 0.7852], ["O", 0.3448, 0.6474, 0.7697], ["Y", 0.9276, 0.9276, 0.7332], ["O", 0.1628, 0.3398, 0.965], ["Y", 0.879, 0.5286, 0.9339], ["O", 0.6541, 0.3434, 0.6373], ["O", 0.7086, 0.4293, 0.9017], ["O", 0.9887, 0.4954, 0.6366], ["Y", 0.2541, 0.2124, 0.8729], ["O", 0.6854, 0.3542, 0.9629], ["O", 0.1023, 0.082, 0.84], ["O", 0.6794, 0.8475, 0.9625], ["Y", 0.2139, 0.8454, 0.7322], ["O", 0.3589, 0.6809, 0.9643], ["O", 0.3732, 0.6624, 0.8662], ["Y", 0.077, 0.3511, 0.7293], ["O", 0.3042, 0.392, 0.8286], ["O", 0.4916, 0.9969, 0.639], ["Sc", 0.4208, 0.8822, 0.8635], ["O", 0.5178, 0.8828, 0.8207], ["O", 0.9121, 0.7248, 0.8285], ["Y", 0.4075, 0.2559, 0.7391], ["O", 0.6132, 0.0416, 0.8799], ["O", 0.8567, 0.3276, 0.8551], ["O", 0.172, 0.8336, 0.6382], ["O", 0.289, 0.3707, 0.7381], ["O", 0.3455, 0.172, 0.9626], ["O", 0.5974, 0.4678, 0.7559], ["Y", 0.062, 0.1992, 0.9297], ["O", 0.94, 0.7265, 0.9067], ["O", 0.3141, 0.8241, 0.6911], ["O", 0.3535, 0.8485, 0.9103]]}, "structure_after_r2scan": {"lattice_angstrom": [[9.228, 5.328, 0.0], [-9.228, 5.328, 0.0], [0.0, 0.0, 45.609]], "sites_fractional": [["Si", 0.9922, 0.4973, 0.6012], ["Si", 0.1661, 0.8343, 0.6009], ["Si", 0.9981, 0.9972, 0.6027], ["Si", 0.1616, 0.3337, 0.601], ["Si", 0.329, 0.6623, 0.6002], ["Si", 0.3274, 0.1649, 0.6006], ["Si", 0.4943, 0.4971, 0.5998], ["Si", 0.664, 0.8298, 0.6021], ["Si", 0.496, 0.9968, 0.6026], ["Si", 0.6568, 0.3315, 0.6003], ["Si", 0.8296, 0.6654, 0.5988], ["Si", 0.83, 0.1673, 0.6021], ["C", 0.162, 0.6646, 0.5879], ["C", 0.3322, 0.9998, 0.5874], ["C", 0.1612, 0.1653, 0.5877], ["C", 0.3292, 0.4978, 0.5863], ["C", 0.4977, 0.8314, 0.5881], ["C", 0.4931, 0.3309, 0.5863], ["C", 0.6622, 0.665, 0.5868], ["C", 0.8307, 0.999, 0.589], ["C", 0.6623, 0.1647, 0.5883], ["C", 0.8276, 0.497, 0.5868], ["C", 0.999, 0.8332, 0.5871], ["C", 0.9951, 0.3326, 0.5874], ["Si", 0.1655, 0.6661, 0.546], ["Si", 0.3335, 1.0, 0.5459], ["Si", 0.1653, 0.166, 0.5461], ["Si", 0.3326, 0.4994, 0.5454], ["Si", 0.4999, 0.8332, 0.5462], ["Si", 0.4986, 0.3327, 0.5454], ["Si", 0.6655, 0.6666, 0.5455], ["Si", 0.8331, 0.9999, 0.5466], ["Si", 0.6658, 0.166, 0.5463], ["Si", 0.8325, 0.4991, 0.5456], ["Si", 0.0003, 0.834, 0.5458], ["Si", 0.9989, 0.333, 0.5459], ["C", 0.1667, 0.5, 0.532], ["C", 0.3333, 0.8333, 0.532], ["C", 0.1667, 1.0, 0.532], ["C", 0.3333, 0.3333, 0.532], ["C", 0.5, 0.6667, 0.532], ["C", 0.5, 0.1667, 0.532], ["C", 0.6667, 0.5, 0.532], ["C", 0.8333, 0.8333, 0.532], ["C", 0.6667, 1.0, 0.532], ["C", 0.8333, 0.3333, 0.532], ["C", 0.0, 0.6667, 0.532], ["C", 0.0, 0.1667, 0.532], ["Si", 0.1667, 0.5, 0.4904], ["Si", 0.3333, 0.8333, 0.4904], ["Si", 0.1667, 1.0, 0.4904], ["Si", 0.3333, 0.3333, 0.4904], ["Si", 0.5, 0.6667, 0.4904], ["Si", 0.5, 0.1667, 0.4904], ["Si", 0.6667, 0.5, 0.4904], ["Si", 0.8333, 0.8333, 0.4904], ["Si", 0.6667, 1.0, 0.4904], ["Si", 0.8333, 0.3333, 0.4904], ["Si", 0.0, 0.6667, 0.4904], ["Si", 0.0, 0.1667, 0.4904], ["C", 0.1667, 0.6667, 0.4766], ["C", 0.3333, 0.0, 0.4766], ["C", 0.1667, 0.1667, 0.4766], ["C", 0.3333, 0.5, 0.4766], ["C", 0.5, 0.8333, 0.4766], ["C", 0.5, 0.3333, 0.4766], ["C", 0.6667, 0.6667, 0.4766], ["C", 0.8333, 0.0, 0.4766], ["C", 0.6667, 0.1667, 0.4766], ["C", 0.8333, 0.5, 0.4766], ["C", 0.0, 0.8333, 0.4766], ["C", 0.0, 0.3333, 0.4766], ["Si", 0.1667, 0.6667, 0.4352], ["Si", 0.3333, 0.0, 0.4352], ["Si", 0.1667, 0.1667, 0.4352], ["Si", 0.3333, 0.5, 0.4352], ["Si", 0.5, 0.8333, 0.4352], ["Si", 0.5, 0.3333, 0.4352], ["Si", 0.6667, 0.6667, 0.4352], ["Si", 0.8333, 0.0, 0.4352], ["Si", 0.6667, 0.1667, 0.4352], ["Si", 0.8333, 0.5, 0.4352], ["Si", 0.0, 0.8333, 0.4352], ["Si", 0.0, 0.3333, 0.4352], ["C", 1.0, 0.5, 0.4216], ["C", 0.1667, 0.8333, 0.4216], ["C", 0.0, 0.0, 0.4216], ["C", 0.1667, 0.3333, 0.4216], ["C", 0.3333, 0.6667, 0.4216], ["C", 0.3333, 0.1667, 0.4216], ["C", 0.5, 0.5, 0.4216], ["C", 0.6667, 0.8333, 0.4216], ["C", 0.5, 1.0, 0.4216], ["C", 0.6667, 0.3333, 0.4216], ["C", 0.8333, 0.6667, 0.4216], ["C", 0.8333, 0.1667, 0.4216], ["Si", 1.0, 0.5, 0.38], ["Si", 0.1667, 0.8333, 0.38], ["Si", 0.0, 0.0, 0.38], ["Si", 0.1667, 0.3333, 0.38], ["Si", 0.3333, 0.6667, 0.38], ["Si", 0.3333, 0.1667, 0.38], ["Si", 0.5, 0.5, 0.38], ["Si", 0.6667, 0.8333, 0.38], ["Si", 0.5, 1.0, 0.38], ["Si", 0.6667, 0.3333, 0.38], ["Si", 0.8333, 0.6667, 0.38], ["Si", 0.8333, 0.1667, 0.38], ["C", 0.1667, 0.6667, 0.3662], ["C", 0.3333, 0.0, 0.3662], ["C", 0.1667, 0.1667, 0.3662], ["C", 0.3333, 0.5, 0.3662], ["C", 0.5, 0.8333, 0.3662], ["C", 0.5, 0.3333, 0.3662], ["C", 0.6667, 0.6667, 0.3662], ["C", 0.8333, 0.0, 0.3662], ["C", 0.6667, 0.1667, 0.3662], ["C", 0.8333, 0.5, 0.3662], ["C", 0.0, 0.8333, 0.3662], ["C", 0.0, 0.3333, 0.3662], ["H", 0.1667, 0.6667, 0.3427], ["H", 0.3333, 0.0, 0.3427], ["H", 0.1667, 0.1667, 0.3427], ["H", 0.3333, 0.5, 0.3427], ["H", 0.5, 0.8333, 0.3427], ["H", 0.5, 0.3333, 0.3427], ["H", 0.6667, 0.6667, 0.3427], ["H", 0.8333, 0.0, 0.3427], ["H", 0.6667, 0.1667, 0.3427], ["H", 0.8333, 0.5, 0.3427], ["H", 0.0, 0.8333, 0.3427], ["H", 0.0, 0.3333, 0.3427], ["Si", 0.0067, 0.504, 0.0012], ["Si", 0.1695, 0.8294, 0.9991], ["Si", 0.006, 0.0023, 0.9994], ["Si", 0.1714, 0.3352, 0.9995], ["Si", 0.3423, 0.6683, 0.9997], ["Si", 0.3366, 0.1667, 0.9987], ["Si", 0.5033, 0.5008, 0.9987], ["Si", 0.6683, 0.8317, 0.9987], ["Si", 0.5022, 0.0, 0.9982], ["Si", 0.672, 0.3384, 0.9988], ["Si", 0.8354, 0.6679, 0.9996], ["Si", 0.8364, 0.1678, 0.0079], ["C", 0.1737, 0.6681, 0.0142], ["C", 0.3357, 0.9994, 0.0125], ["C", 0.1709, 0.168, 0.0132], ["C", 0.337, 0.5006, 0.0135], ["C", 0.5057, 0.8368, 0.0133], ["C", 0.5031, 0.3329, 0.013], ["C", 0.6693, 0.6679, 0.0134], ["C", 0.8364, 0.9997, 0.0133], ["C", 0.6682, 0.1682, 0.0129], ["C", 0.8375, 0.502, 0.0137], ["C", 0.004, 0.8344, 0.0129], ["C", 0.0036, 0.3349, 0.0144], ["Si", 0.1682, 0.6675, 0.0552], ["Si", 0.3333, 0.9993, 0.0544], ["Si", 0.1682, 0.1669, 0.0547], ["Si", 0.3343, 0.4999, 0.0547], ["Si", 0.5005, 0.8334, 0.0547], ["Si", 0.5003, 0.3335, 0.0545], ["Si", 0.6664, 0.6665, 0.0547], ["Si", 0.8335, 0.999, 0.0557], ["Si", 0.6659, 0.1668, 0.0556], ["Si", 0.8335, 0.5008, 0.055], ["Si", 0.0012, 0.8335, 0.0546], ["Si", 0.0011, 0.3341, 0.0562], ["C", 0.1667, 0.5, 0.0689], ["C", 0.3333, 0.8333, 0.0689], ["C", 0.1667, 1.0, 0.0689], ["C", 0.3333, 0.3333, 0.0689], ["C", 0.5, 0.6667, 0.0689], ["C", 0.5, 0.1667, 0.0689], ["C", 0.6667, 0.5, 0.0689], ["C", 0.8333, 0.8333, 0.0689], ["C", 0.6667, 1.0, 0.0689], ["C", 0.8333, 0.3333, 0.0689], ["C", 0.0, 0.6667, 0.0689], ["C", 0.0, 0.1667, 0.0689], ["Si", 0.1667, 0.5, 0.1104], ["Si", 0.3333, 0.8333, 0.1104], ["Si", 0.1667, 1.0, 0.1104], ["Si", 0.3333, 0.3333, 0.1104], ["Si", 0.5, 0.6667, 0.1104], ["Si", 0.5, 0.1667, 0.1104], ["Si", 0.6667, 0.5, 0.1104], ["Si", 0.8333, 0.8333, 0.1104], ["Si", 0.6667, 1.0, 0.1104], ["Si", 0.8333, 0.3333, 0.1104], ["Si", 0.0, 0.6667, 0.1104], ["Si", 0.0, 0.1667, 0.1104], ["C", 0.1667, 0.6667, 0.1242], ["C", 0.3333, 0.0, 0.1242], ["C", 0.1667, 0.1667, 0.1242], ["C", 0.3333, 0.5, 0.1242], ["C", 0.5, 0.8333, 0.1242], ["C", 0.5, 0.3333, 0.1242], ["C", 0.6667, 0.6667, 0.1242], ["C", 0.8333, 0.0, 0.1242], ["C", 0.6667, 0.1667, 0.1242], ["C", 0.8333, 0.5, 0.1242], ["C", 0.0, 0.8333, 0.1242], ["C", 0.0, 0.3333, 0.1242], ["Si", 0.1667, 0.6667, 0.1656], ["Si", 0.3333, 0.0, 0.1656], ["Si", 0.1667, 0.1667, 0.1656], ["Si", 0.3333, 0.5, 0.1656], ["Si", 0.5, 0.8333, 0.1656], ["Si", 0.5, 0.3333, 0.1656], ["Si", 0.6667, 0.6667, 0.1656], ["Si", 0.8333, 0.0, 0.1656], ["Si", 0.6667, 0.1667, 0.1656], ["Si", 0.8333, 0.5, 0.1656], ["Si", 0.0, 0.8333, 0.1656], ["Si", 0.0, 0.3333, 0.1656], ["C", 1.0, 0.5, 0.1793], ["C", 0.1667, 0.8333, 0.1793], ["C", 0.0, 0.0, 0.1793], ["C", 0.1667, 0.3333, 0.1793], ["C", 0.3333, 0.6667, 0.1793], ["C", 0.3333, 0.1667, 0.1793], ["C", 0.5, 0.5, 0.1793], ["C", 0.6667, 0.8333, 0.1793], ["C", 0.5, 1.0, 0.1793], ["C", 0.6667, 0.3333, 0.1793], ["C", 0.8333, 0.6667, 0.1793], ["C", 0.8333, 0.1667, 0.1793], ["Si", 1.0, 0.5, 0.2208], ["Si", 0.1667, 0.8333, 0.2208], ["Si", 0.0, 0.0, 0.2208], ["Si", 0.1667, 0.3333, 0.2208], ["Si", 0.3333, 0.6667, 0.2208], ["Si", 0.3333, 0.1667, 0.2208], ["Si", 0.5, 0.5, 0.2208], ["Si", 0.6667, 0.8333, 0.2208], ["Si", 0.5, 1.0, 0.2208], ["Si", 0.6667, 0.3333, 0.2208], ["Si", 0.8333, 0.6667, 0.2208], ["Si", 0.8333, 0.1667, 0.2208], ["C", 0.1667, 0.6667, 0.2346], ["C", 0.3333, 0.0, 0.2346], ["C", 0.1667, 0.1667, 0.2346], ["C", 0.3333, 0.5, 0.2346], ["C", 0.5, 0.8333, 0.2346], ["C", 0.5, 0.3333, 0.2346], ["C", 0.6667, 0.6667, 0.2346], ["C", 0.8333, 0.0, 0.2346], ["C", 0.6667, 0.1667, 0.2346], ["C", 0.8333, 0.5, 0.2346], ["C", 0.0, 0.8333, 0.2346], ["C", 0.0, 0.3333, 0.2346], ["H", 0.1667, 0.6667, 0.2581], ["H", 0.3333, 0.0, 0.2581], ["H", 0.1667, 0.1667, 0.2581], ["H", 0.3333, 0.5, 0.2581], ["H", 0.5, 0.8333, 0.2581], ["H", 0.5, 0.3333, 0.2581], ["H", 0.6667, 0.6667, 0.2581], ["H", 0.8333, 0.0, 0.2581], ["H", 0.6667, 0.1667, 0.2581], ["H", 0.8333, 0.5, 0.2581], ["H", 0.0, 0.8333, 0.2581], ["H", 0.0, 0.3333, 0.2581], ["O", 0.8235, 0.0267, 0.9168], ["O", 0.1863, 0.3901, 0.6937], ["Y", 0.4855, 0.7942, 0.669], ["O", 0.1156, 0.0378, 0.9088], ["Y", 0.805, 0.2567, 0.8058], ["O", 0.1387, 0.5465, 0.8245], ["Y", 0.4888, 0.354, 0.8079], ["O", 0.0487, 0.5266, 0.7297], ["O", 0.1393, 0.9299, 0.704], ["O", 0.5653, 0.4322, 0.8539], ["O", 0.6668, 0.7006, 0.8923], ["Y", 0.7928, 0.6116, 0.8706], ["O", 0.4058, 0.2255, 0.6934], ["O", 0.3145, 0.9313, 0.8415], ["Y", 0.1043, 0.178, 0.7984], ["Y", 0.0856, 0.5583, 0.7805], ["O", 0.8279, 0.6674, 0.6342], ["Y", 0.2694, 0.985, 0.9284], ["O", 0.6644, 0.8234, 0.6388], ["Y", 0.6643, 0.6036, 0.6682], ["O", 0.4892, 0.6011, 0.6945], ["O", 0.0599, 0.5252, 0.9089], ["Y", 0.1154, 0.8898, 0.8178], ["O", 0.4258, 0.0099, 0.7397], ["O", 0.9195, 0.0948, 0.7154], ["O", 0.321, 0.1635, 0.6365], ["Y", 0.3424, 0.0229, 0.6681], ["O", 0.637, 0.9752, 0.693], ["O", 0.0646, 0.2484, 0.8824], ["Y", 0.5752, 0.9108, 0.9297], ["O", 0.3251, 0.6536, 0.6361], ["Sc", 0.4756, 0.5404, 0.8778], ["Y", 0.0935, 0.4558, 0.868], ["Y", 0.3666, 0.5968, 0.8145], ["O", 0.7491, 0.2644, 0.7134], ["O", 0.4149, 0.1563, 0.8979], ["Y", 0.3202, 0.3369, 0.6658], ["O", 0.0057, 0.3115, 0.7803], ["Y", 0.8522, 0.8321, 0.931], ["Y", 0.8403, 0.0907, 0.8688], ["O", 0.5771, 0.6045, 0.8005], ["Y", 0.6074, 0.2328, 0.8693], ["O", 0.848, 0.0794, 0.8212], ["O", 0.3174, 0.1259, 0.7905], ["Sc", 0.2029, 0.6568, 0.9389], ["O", 0.9998, 0.0032, 0.9637], ["O", 0.94, 0.708, 0.7455], ["Y", 0.8463, 0.0158, 0.6693], ["Y", 0.1589, 0.5395, 0.6682], ["Y", 0.4852, 0.5782, 0.7435], ["O", 0.5826, 0.2091, 0.8197], ["O", 0.3546, 0.3835, 0.9034], ["Y", 0.7836, 0.3278, 0.6649], ["O", 0.5072, 0.4983, 0.9637], ["O", 0.8273, 0.8148, 0.6886], ["O", 0.4897, 0.4935, 0.6359], ["Y", 0.7068, 0.8969, 0.7942], ["O", 0.8373, 0.4641, 0.7831], ["O", 0.9498, 0.9261, 0.7841], ["Y", 0.8133, 0.4746, 0.7324], ["O", 0.6955, 0.7748, 0.7524], ["O", 0.9947, 0.9849, 0.639], ["O", 0.8373, 0.6682, 0.9639], ["O", 0.0226, 0.5102, 0.9659], ["Y", 0.4326, 0.9906, 0.795], ["O", 0.8295, 0.1741, 0.6387], ["Y", 0.5003, 0.3439, 0.9337], ["O", 0.1615, 0.3447, 0.6366], ["O", 0.1718, 0.8137, 0.9628], ["O", 0.8222, 0.5404, 0.6865], ["Y", 0.9935, 0.7833, 0.6665], ["Sc", 0.6381, 0.0684, 0.7294], ["O", 0.5099, 0.009, 0.9623], ["O", 0.2051, 0.8055, 0.7812], ["O", 0.6646, 0.0592, 0.7742], ["Y", 0.8036, 0.6594, 0.7861], ["O", 0.3165, 0.595, 0.7677], ["Y", 0.9208, 0.9003, 0.7329], ["O", 0.1567, 0.334, 0.9646], ["Y", 0.8699, 0.5154, 0.9346], ["O", 0.6419, 0.3337, 0.636], ["O", 0.6993, 0.412, 0.9019], ["O", 0.9805, 0.4916, 0.638], ["Y", 0.2398, 0.1877, 0.8724], ["O", 0.6802, 0.3449, 0.963], ["O", 0.0951, 0.0558, 0.839], ["O", 0.6776, 0.8386, 0.9629], ["Y", 0.1933, 0.7944, 0.731], ["O", 0.3592, 0.6792, 0.964], ["O", 0.3564, 0.6284, 0.8651], ["Y", 0.061, 0.3104, 0.7325], ["O", 0.296, 0.3571, 0.8261], ["O", 0.4881, 0.9864, 0.639], ["Sc", 0.4122, 0.8491, 0.8638], ["O", 0.5032, 0.8407, 0.8199], ["O", 0.9062, 0.699, 0.8286], ["Y", 0.3728, 0.1959, 0.7402], ["O", 0.6029, 0.0152, 0.8801], ["O", 0.8453, 0.2983, 0.8562], ["O", 0.1734, 0.8434, 0.6371], ["O", 0.2157, 0.2593, 0.7528], ["O", 0.3375, 0.162, 0.9623], ["O", 0.5616, 0.4144, 0.7537], ["Y", 0.0584, 0.1858, 0.9302], ["O", 0.9324, 0.7097, 0.9067], ["O", 0.2792, 0.7647, 0.6888], ["O", 0.3431, 0.8261, 0.9103]]}, "definitions": "The barrier for holes is the channel's valence edge less the insulator's, and that for electrons is the insulator's conduction edge less the channel's. By our own rule, the glass's valence edge passes over one filled level for every 20 anions, which in oxides usually puts it 0.2 to 0.7 eV under the highest, and with nitrogen can put it further. Its conduction edge passes over up to as many empty levels that are spread over fewer than ten atoms.", "run_times": ["r²SCAN and HSE06 on the channel's crystal (8 atoms): 8 s on 16 vCPUs (Intel Xeon).", "melt, quench and vibrations of the glass with PET-MAD, 6 runs (100 atoms): 819 to 1,998 s each on 4 vCPUs (AMD EPYC, Intel Xeon).", "r²SCAN relaxation of the glass in the DFT code, 6 runs (100 atoms): 170 to 833 s each on 16 vCPUs (AMD EPYC, Intel Xeon).", "levels of the glass in the DFT code, once with HSE06 and twice with dielectric-dependent PBE0, 6 runs (100 atoms): 193 to 390 s each on 16 vCPUs (AMD EPYC).", "melt and quench of the insulator on the channel with PET-MAD, 10 runs (275 atoms): 743 to 4,496 s each on 16 vCPUs (AMD EPYC, Intel Xeon).", "r²SCAN relaxation of the stack in the DFT code, 10 runs (371 atoms): 189 to 1,110 s each on 16 vCPUs (AMD EPYC, Intel Xeon)."]}